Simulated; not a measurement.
{"formula": "Li2Mo2O5(SeO3)2", "space_group": "Pmn2_1", "property": "formation and cohesive energy", "units": {"formation energy": "eV per atom", "cohesive energy": "eV per atom"}, "notes": ["These energies are for 0 K, without zero-point motion, and without spin–orbit coupling unless their method names it.", "The starting structure is a measured one from the Crystallography Open Database, with 204 atoms in the primitive cell.", "The ground states with a U are in PBE+U (U = 4.38 eV on Mo).", "A method without structure_from relaxed the crystal itself. Its time sums all of its runs on this crystal, with any search of magnetic orders. A method with structure_from starts from that ground state, whose runs its time leaves out, and so does one with relaxed_again_from, which then relaxes the crystal by its own method. Runs on elements and free atoms, which many crystals share, are mostly left out too. Machines differ, so like runs' times can differ severalfold. K-points are counted before symmetry."], "calculated": {"the local density approximation": [{"method": "LDA", "program": "our DFT code", "notes": ["Its PAW files were made for PBE, and in tests two programs' LDA formation energies typically differed by 0.01 eV per atom, and by 0.02 in oxides."], "values": {"formation energy": -1.876}, "vCPU_hours": 7.0, "longest_run": "Our DFT code, LDA single point with band energies (204 atoms, 4 k-points, bands at 27 k-points): 12 min on 16 vCPUs (Intel Xeon)"}], "GGAs": [{"method": "BLYP", "program": "our DFT code", "values": {"formation energy": -1.696}, "vCPU_hours": 7.1, "longest_run": "Our DFT code, BLYP single point with band energies (204 atoms, 4 k-points, bands at 15 k-points): 7.6 min on 16 vCPUs (Intel Xeon)"}, {"method": "PBE", "program": "VASP 6.6.1", "values": {"formation energy": -1.615}}, {"method": "PBE", "program": "our DFT code", "values": {"formation energy": -1.616}, "vCPU_hours": 5.8, "longest_run": "Our DFT code, PBE single point with band energies (204 atoms, 4 k-points, bands at 21 k-points): 7.0 min on 16 vCPUs (AMD EPYC)"}, {"method": "PBEsol", "program": "our DFT code", "values": {"formation energy": -1.659}, "vCPU_hours": 3.5, "longest_run": "Our DFT code, PBEsol single point with band energies (204 atoms, 4 k-points, bands at 21 k-points): 4.2 min on 16 vCPUs (AMD EPYC)"}, {"method": "PBEsol", "program": "VASP 6.6.1", "values": {"formation energy": -1.661}}, {"method": "revPBE", "program": "our DFT code", "values": {"formation energy": -1.494}, "vCPU_hours": 7.4, "longest_run": "Our DFT code, revPBE single point with band energies (204 atoms, 4 k-points, bands at 26 k-points): 8.9 min on 16 vCPUs (Intel Xeon)"}, {"method": "RPBE", "program": "our DFT code", "values": {"formation energy": -1.494}, "vCPU_hours": 6.9, "longest_run": "Our DFT code, RPBE single point with band energies (204 atoms, 4 k-points, bands at 26 k-points): 7.5 min on 16 vCPUs (AMD EPYC)"}], "GGAs with dispersion forces": [{"method": "optB86b-vdW", "program": "VASP 6.6.1", "values": {"formation energy": -1.726}}, {"method": "PBE+D3", "program": "our DFT code", "values": {"formation energy": -1.628}, "vCPU_hours": 5.6, "longest_run": "Our DFT code, PBE+D3 relaxation (204 atoms, 4 k-points, 9 steps): 6.9 min on 16 vCPUs (Intel Xeon)"}, {"method": "rev-vdW-DF2", "program": "VASP 6.6.1", "values": {"formation energy": -1.716}}, {"method": "revPBE+D3", "program": "our DFT code", "values": {"formation energy": -1.525}, "vCPU_hours": 7.2, "longest_run": "Our DFT code, revPBE+D3 single point with band energies (204 atoms, 4 k-points, bands at 21 k-points): 9.3 min on 16 vCPUs (Intel Xeon)"}, {"method": "vdW-DF-cx", "program": "VASP 6.6.1", "values": {"formation energy": -1.669}}], "meta-GGAs": [{"method": "MS2", "program": "VASP 6.6.1", "values": {"formation energy": -1.637}}, {"method": "r²SCAN", "program": "our DFT code", "values": {"formation energy": -1.723, "cohesive energy": 4.71}, "vCPU_hours": 5.8, "longest_run": "Our DFT code, r²SCAN single point with band energies (204 atoms, 4 k-points, bands at 21 k-points): 5.5 min on 16 vCPUs (AMD EPYC)"}, {"method": "r²SCAN", "program": "VASP 6.6.1", "values": {"formation energy": -1.732, "cohesive energy": 4.69}}, {"method": "r²SCAN+D3", "program": "our DFT code", "values": {"formation energy": -1.734}, "vCPU_hours": 7.9, "longest_run": "Our DFT code, r²SCAN+D3 single point with band energies (204 atoms, 4 k-points, bands at 15 k-points): 7.1 min on 16 vCPUs (AMD EPYC)"}, {"method": "r²SCAN+D4", "program": "our DFT code", "values": {"formation energy": -1.752}, "vCPU_hours": 7.2, "longest_run": "Our DFT code, r²SCAN+D4 single point with band energies (204 atoms, 4 k-points, bands at 21 k-points): 7.2 min on 16 vCPUs (AMD EPYC)"}, {"method": "r²SCAN+rVV10", "program": "our DFT code", "values": {"formation energy": -1.754, "cohesive energy": 4.81}, "vCPU_hours": 6.1, "longest_run": "Our DFT code, r²SCAN+rVV10 single point with band energies (204 atoms, 4 k-points, bands at 21 k-points): 6.8 min on 16 vCPUs (AMD EPYC)"}], "functionals with a Hubbard U": [{"method": "PBE+U", "program": "our DFT code", "is_fitted_to_such_measurements": true, "notes": ["The reference energies of O₂, F₂, Cl₂ and each metal with a U, and most values of U, were fitted to measured formation enthalpies, which may have included this crystal's."], "values": {"formation energy": -1.763}, "vCPU_hours": 6.5, "longest_run": "Our DFT code, PBE+U single point with band energies (204 atoms, 16 k-points, bands at 21 k-points): 8.2 min on 16 vCPUs (AMD EPYC)"}], "hybrid functionals": [{"method": "B3LYP", "program": "our DFT code", "values": {"formation energy": -1.711}, "vCPU_hours": 14, "longest_run": "Our DFT code, r²SCAN single point with band energies (204 atoms, 4 k-points, bands at 21 k-points): 8.3 min on 16 vCPUs (AMD EPYC)"}, {"method": "HSE06", "program": "our DFT code", "values": {"formation energy": -1.589}, "vCPU_hours": 13, "longest_run": "Our DFT code, HSE06 relaxation (204 atoms, 2 k-points, 9 steps): 6.9 min on 32 vCPUs (AMD EPYC)"}, {"method": "HSE06+D3", "program": "our DFT code", "values": {"formation energy": -1.582}, "vCPU_hours": 13, "longest_run": "Our DFT code, HSE06+D3 relaxation (204 atoms, 2 k-points, 9 steps): 7.7 min on 32 vCPUs (AMD EPYC)"}, {"method": "PBE0", "program": "our DFT code", "values": {"formation energy": -1.597}, "vCPU_hours": 15, "longest_run": "Our DFT code, PBE0 relaxation (204 atoms, 2 k-points, 9 steps): 9.2 min on 32 vCPUs (AMD EPYC)"}, {"method": "r²SCAN0", "program": "our DFT code", "values": {"formation energy": -1.67}, "vCPU_hours": 13, "longest_run": "Our DFT code, r²SCAN0 relaxation (204 atoms, 2 k-points, 8 steps): 7.8 min on 32 vCPUs (AMD EPYC)"}, {"method": "r²SCANh", "program": "our DFT code", "values": {"formation energy": -1.701}, "vCPU_hours": 14, "longest_run": "Our DFT code, r²SCANh relaxation (204 atoms, 2 k-points, 7 steps): 8.3 min on 32 vCPUs (Intel Xeon)"}]}, "without_a_value": [{"methods": ["SCAN in VASP", "HSEsol in our DFT code", "AM05 in VASP", "BEEF-vdW in VASP", "vdW-DF2 in VASP", "optB88-vdW in VASP", "vdW-DF3-opt2 in VASP", "rVV10 in VASP", "LAK in VASP"], "why": "It gave no result. It was stopped before it finished."}, {"methods": ["HSE06 in VASP"], "why": "Our set-up doesn't run it: That cell is over our size limit for HSE06, which counts the cell's volume and its electrons."}, {"methods": ["r²SCAN in ABINIT"]}, {"methods": ["revTPSS in VASP"], "why": "Our set-up doesn't run it."}, {"methods": ["r²SCAN-L in VASP"], "why": "Our set-up doesn't run it."}, {"methods": ["OFR2 in VASP"], "why": "Our set-up doesn't run it."}]}